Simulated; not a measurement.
{"formula": "AlP", "space_group": "F-43m", "property": "sound speeds, the Debye temperature, and rough estimates of the thermal conductivity", "method": {"name": "Christoffel's equation for sound, starting from the crystal as relaxed in revTPSS", "program": "VASP 6.6.1", "run_in": "revTPSS", "by_quantity": ["Debye temperature, longitudinal speed of sound, transverse speed of sound: revTPSS, from the elastic constants"], "in_general": "The elastic constants, from strained cells in the ground state's own method, give the speeds and the Debye temperature. Cahill's model gives the conductivity of a glass, and Slack's formula a rough one for the crystal, with no scattering calculated and the anharmonicity guessed from Poisson's ratio. In our test on 51 measured crystals, with r²SCAN's elastic constants, Slack's was typically off by a factor of 2.6, either way. The ground state's own program gives the stresses. Our own scripts fit the elastic constants to them, and apply the published formulas."}, "structure": {"cell": {"a": 5.484}, "sites": [["Al", "4a", 0, 0, 0], ["P", "4c", 0.25, 0.25, 0.25]], "relaxed_in": "revTPSS", "starting_structure": "a measured one from the Crystallography Open Database"}, "values": {"longitudinal_sound_speed_of_a_polycrystal_in_km/s": 8.0, "shear_sound_speed_of_a_polycrystal_in_km/s": 4.49, "Debye_mean_of_the_sound_speeds_in_km/s": 4.96, "highest_sound_speed_in_any_direction_in_km/s": 8.51, "lowest_sound_speed_in_any_direction_in_km/s": 3.67, "acoustic_impedance_of_a_polycrystal_in_MRayl": 18.7, "Debye_temperature_from_the_elastic_constants_in_K": 539, "least_lattice_thermal_conductivity_at_300_K_by_Cahill's_model_in_W/(m_K)": 1.03, "lattice_thermal_conductivity_at_300_K_by_Slack's_formula_in_W/(m_K)": 32.3}, "notes_on_the_results": {"notes": ["Sound, from the elastic constants by VASP's revTPSS: in a polycrystal 8.00 km/s lengthwise and 4.49 in shear, from a bulk modulus of 86.5 GPa, a shear modulus of 47.2 GPa and a density of 2.33 g/cm³. Its acoustic impedance is 18.7 MRayl.", "The three waves' speeds in km/s are 7.42, 5.15 and 5.15 along a. Over all directions they range from 3.67 to 8.51.", "Debye temperature: 539 K, from a mean speed of 4.96 km/s, which is over the single crystal's directions and weights the slowest waves most.", "Cahill's model gives 1.03 W/(m K) at 300 K for the conductivity that its lattice would have as a glass, which is roughly the least that it could have.", "Slack's formula gives 32 W/(m K) at 300 K, for 2 atoms in the primitive cell and a Grüneisen parameter of 1.60, which is only guessed from Poisson's ratio, 0.27. No scattering of phonons was calculated."]}, "run_times": {"this_calculation": ["The learned potential PET-OMat, finite-difference Hessian to precondition DFT's relaxation, 2 runs (2 atoms): 11 s each on 4 vCPUs (AMD EPYC).", "VASP, revTPSS relaxation in a fixed cell for the elastic constants, 2 runs (2 atoms, 432 k-points, 2 steps): 33 to 56 s each on 4 vCPUs (AMD EPYC).", "Together these used 7.4 vCPU-minutes."]}}